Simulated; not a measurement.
{"material": "R-3m PtCoO₂(0001) on Fm-3m ZrB₁₂(110)", "family": "joints between two conductors", "design": {"substrate": "ZrB12", "film": "PtCoO2", "fit": 1}, "method": "One abrupt interface between two stoichiometric slabs in vacuum, at 0 K, with the film strained to the substrate. Indices are on the axes of each space group's standard setting. Each crystal was relaxed beforehand in r²SCAN+rVV10 in VASP. The learned potential PET-MAD ranked its faces and endings, and with D3 chose the arrangement, and but for magnetic metals and some other magnets set the film's thinning and inner displacements and each slab's far face, which DFT holds as they are. r²SCAN+rVV10 in our DFT code (PAW, 480 eV, dipole correction) relaxed up to 6 Å on each side of the interface, and the same atoms of each slab alone, for up to three pairs of endings. The values are those of the pair with the highest work of separation less the cost of its two cuts, which is the potential's less what the bare slabs gain in DFT.", "check_against_measurements": {"summary": "The works were compared with published values for 30 pairs. The 6 pairs of solid elements, whose values rest on estimated surface energies, were 0.27 J/m² off (root mean square), but the 24 of a metal on a carbide, nitride or boride, mostly measured as liquid drops and then raised by 28% (the median by which the solid metals' calculated surface energies exceed their liquids' measured surface tensions), were 1.3 J/m² too high on average, and their differences hardly beat predicting none (1.15 against 1.26 J/m²). The work functions of 41 faces, nearly all of elements, were 0.31 eV off, and 0.11 eV too low on average. Works between other compounds, and the distance, are unchecked. About a fifth of the library was added after this comparison: most of its magnets, ordered alloys and semimetals, every crystal of over 24 atoms, and those with Pr, Nd or a noble gas.", "properties": {"work of separation": {"bar": "missed, with an error in a change of 1.18 J/m², against a bar of 0.45 and 1.44 for predicting no change", "least_change_taken_as_resolved": "1.45 J/m²"}, "contact potential": {"bar": "missed, with an error in a change of 0.41 eV, against a bar of 0.30 and 0.82 for predicting no change", "least_change_taken_as_resolved": "0.45 eV"}}}, "warnings": ["Nothing tests how far the two crystals would react in time, or whether this interface could be grown. Other faces, endings or oxygen contents can give very different values."], "caution": "Some of these results are doubtful; see the notes after them.", "substrate": {"formula": "ZrB12", "space_group": "Fm-3m", "lattice_lengths_A": [7.388, 7.388, 7.388], "face": "(110)", "cells_in_the_ending": 1, "outer_planes_before_relaxing": "B₅, ZrB₂ at 0.9 Å, B₅ at 1.8 Å, B₅ at 2.6 Å", "on_the_relaxed_bare_face": "each element's outermost atom lies at a depth of 0.0 Å for B and 1.6 Å for Zr", "bare_work_function_eV": 4.81}, "film": {"formula": "PtCoO2", "space_group": "R-3m", "lattice_lengths_A": [2.815, 2.815, 17.819], "face": "(0001)", "cells_in_the_ending": 1, "outer_planes_before_relaxing": "Pt, O at 2.0 Å, Co at 3.0 Å", "on_the_relaxed_bare_face": "each element's outermost atom lies at a depth of 0.0 Å for Pt, 2.0 Å for O and 3.0 Å for Co", "note": "The lattice lengths are the unstrained crystal's, and the bare levels the strained film's.", "bare_work_function_eV": 5.12}, "fit": "11 cells of PtCoO₂(0001) on 2 of ZrB₁₂(110), with [41-50] along [001], in 77.2 Å² and 192 atoms; the film is strained by +4.4% and −2.1% in the plane and −0.2% along its normal", "values": {"work_of_separation_J_per_m2": 6.48, "shortest_distance_across_A": 1.98, "contact_potential_eV": 0.31}, "standard_errors": {}, "definitions": {"work_of_separation_J_per_m2": "The energy to part the interface into two relaxed slabs, with the film still strained.", "shortest_distance_across_A": "The shortest distance between an atom of the substrate and one of the film.", "contact_potential_eV": "The film's work function less the substrate's, on the bare faces that join."}, "search": ["the learned potential PET-MAD, with D3's dispersion, relaxed 48 placings of 6 pairs of endings, and has a work of separation of 6.34 J/m² for this one", "ZrB₁₂ ends, before relaxing and in one cell of its face, in B₅, ZrB₂ at 0.9 Å, B₅ at 1.8 Å, B₅ at 2.6 Å", "PtCoO₂ ends, before relaxing and in one cell of its face, in Pt, O at 2.0 Å, Co at 3.0 Å"], "other_endings": ["in the same DFT with ZrB₁₂ ending in ZrB₂, B₅ at 0.9 Å, B₅ at 1.7 Å, ZrB₂ at 2.6 Å, which ranks 0.35 J/m² behind: contact potential +0.89 eV and work of separation 6.06 J/m², with a bare work function of 4.23 eV for ZrB₁₂ and Pt–B nearest across (its joined cell's furthest atom, of Pt, moved 0.85 Å)", "in the same DFT with ZrB₁₂ ending in B₅, B₅ at 0.9 Å, ZrB₂ at 1.8 Å, B₅ at 2.6 Å, which ranks 0.79 J/m² behind: contact potential −0.09 eV and work of separation 5.49 J/m², with a bare work function of 5.21 eV for ZrB₁₂ and Pt–B nearest across (its joined cell's furthest atom, of B, moved 0.87 Å; less sure, for the start of a reaction or of mixing)"], "bonding": "shortest distance across 1.98 Å (Pt–B, the film's atom first); contacts within 1.17 times their covalent radii and 0.7 Å of both atoms' shortest: Pt–B 32.4 per nm² at 1.98–2.52 Å", "structure": {"cell_A": [[0.0, 7.388, 0.0], [-10.448, 0.0, 0.0], [0.0, 0.0, 34.56]], "symbols": "B B B B B Zr B B B B B B B B B B B B Zr B B B B B B B B B B B B Zr B B B B B B B B B B B B Zr B B B B B B B B B B B B Zr B B B B B B B B B B B B Zr B B B B B B B B B B B B Zr B B B B B B B B B B B B Zr B B B B B B B O Co O Pt O Co O Pt O Co O Pt O Co O Pt O Co O Pt O Co O Pt O Co O Pt O Co O Pt O Co O Pt O Co O Pt O Co O Pt O Co O Pt O Co O Pt O Co O Pt O Co O Pt O Co O Pt O Co O Pt O Co O Pt O Co O Pt O Co O Pt O Co O Pt O Co O Pt", "substrate_atoms": 104, "positions_from_the_learned_potential_A": [[-1.12, 2.26, 6.67], [-1.92, 6.42, 7.23], [-1.12, 5.12, 6.67], [-1.92, 0.97, 7.22], [-5.67, 3.69, 6.92], [-2.48, 3.7, 8.3], [-0.65, 7.39, 8.01], [-4.15, 0.0, 8.12], [-5.26, 3.7, 8.65], [-3.27, 6.05, 8.61], [-1.61, 1.2, 8.94], [-3.27, 1.34, 8.61], [-1.61, 6.19, 8.94], [-4.22, 4.82, 9.53], [-0.78, 2.43, 9.71], [-4.22, 2.57, 9.53], [-0.78, 4.96, 9.72], [-2.75, 0.0, 9.69], [-5.33, 0.0, 10.74], [-3.39, 3.69, 10.61], [-1.7, 3.69, 10.6], [-2.66, 0.0, 11.38], [-0.86, 2.43, 11.47], [-4.33, 4.97, 11.38], [-0.86, 4.95, 11.47], [-4.33, 2.42, 11.38], [-1.74, 1.25, 12.32], [-3.5, 6.12, 12.29], [-1.74, 6.14, 12.29], [-3.5, 1.28, 12.32], [-5.14, 3.7, 12.33], [-2.57, 3.77, 12.84], [-0.82, 7.38, 13.12], [-4.41, 0.01, 13.11], [-4.97, 3.7, 14.04], [-3.56, 6.22, 14.09], [-1.69, 1.09, 14.15], [-3.54, 1.11, 14.15], [-1.69, 6.2, 14.1], [-4.49, 5.12, 15.03], [-0.76, 2.24, 15.05], [-4.47, 2.29, 15.05], [-0.74, 5.07, 15.01], [-2.62, 7.31, 15.06], [-5.36, 0.02, 15.58], [-3.47, 3.72, 15.18], [-1.75, 3.66, 15.18], [-2.61, 7.11, 16.73], [-1.41, 2.71, 16.59], [-3.85, 4.69, 16.57], [-1.31, 4.58, 16.56], [-3.89, 2.83, 16.58], [-6.34, 2.26, 6.67], [-7.14, 6.42, 7.23], [-6.34, 5.12, 6.67], [-7.14, 0.97, 7.22], [-0.45, 3.69, 6.92], [-7.71, 3.7, 8.3], [-5.87, 7.39, 8.01], [-9.38, 0.0, 8.12], [-0.04, 3.7, 8.65], [-8.5, 6.05, 8.61], [-6.83, 1.2, 8.94], [-8.5, 1.34, 8.61], [-6.83, 6.19, 8.94], [-9.45, 4.82, 9.53], [-6.0, 2.43, 9.71], [-9.44, 2.57, 9.53], [-6.0, 4.96, 9.72], [-7.98, 0.0, 9.69], [-0.11, 0.0, 10.74], [-8.61, 3.69, 10.61], [-6.92, 3.69, 10.6], [-7.89, 0.0, 11.38], [-6.08, 2.43, 11.47], [-9.56, 4.97, 11.38], [-6.08, 4.95, 11.47], [-9.56, 2.42, 11.38], [-6.97, 1.24, 12.27], [-8.72, 6.13, 12.27], [-6.96, 6.15, 12.26], [-8.73, 1.25, 12.27], [-0.0, 3.69, 12.34], [-7.79, 3.7, 13.0], [-6.09, 0.0, 13.17], [-9.59, 7.38, 13.17], [-0.21, 3.66, 14.04], [-8.72, 6.09, 14.06], [-6.97, 1.28, 14.06], [-8.72, 1.27, 14.06], [-6.97, 6.12, 14.05], [-9.49, 4.78, 14.83], [-6.18, 2.59, 14.83], [-9.5, 2.55, 14.84], [-6.18, 4.81, 14.81], [-7.85, 7.38, 15.03], [-10.33, 7.36, 15.58], [-8.73, 3.67, 15.97], [-6.95, 3.71, 15.96], [-7.86, 0.01, 16.84], [-5.69, 2.43, 16.45], [-9.96, 4.97, 16.46], [-5.75, 5.08, 16.44], [-9.95, 2.32, 16.46], [-6.24, 3.4, 27.89], [-4.97, 4.5, 27.03], [-3.72, 5.59, 26.04], [-3.71, 5.59, 24.07], [-3.72, 5.59, 22.07], [-6.27, 3.31, 21.11], [-5.01, 4.35, 20.13], [-5.05, 3.82, 18.04], [-8.14, 5.41, 27.89], [-6.87, 6.52, 27.03], [-5.62, 0.22, 26.04], [-5.61, 0.22, 24.07], [-5.62, 0.2, 22.07], [-8.14, 5.34, 21.11], [-6.88, 6.42, 20.14], [-6.54, 6.16, 17.99], [-7.19, 0.71, 27.89], [-5.92, 1.81, 27.03], [-4.67, 2.9, 26.04], [-4.66, 2.91, 24.07], [-4.67, 2.91, 22.07], [-7.21, 0.63, 21.12], [-5.97, 1.7, 20.18], [-6.37, 1.38, 18.02], [-0.54, 4.74, 27.89], [-9.72, 5.84, 27.03], [-8.47, 6.93, 26.04], [-8.46, 6.94, 24.07], [-8.45, 6.93, 22.07], [-0.54, 4.7, 21.11], [-9.69, 5.81, 20.17], [-9.36, 6.07, 18.04], [-10.04, 0.04, 27.89], [-8.77, 1.14, 27.03], [-7.52, 2.23, 26.04], [-7.51, 2.23, 24.07], [-7.52, 2.23, 22.07], [-10.04, 7.38, 21.14], [-8.8, 1.08, 20.16], [-9.13, 1.29, 18.01], [-9.09, 2.73, 27.89], [-7.82, 3.83, 27.03], [-6.57, 4.92, 26.04], [-6.56, 4.92, 24.07], [-6.56, 4.9, 22.06], [-9.1, 2.67, 21.1], [-7.84, 3.75, 20.12], [-7.85, 3.73, 17.99], [-3.39, 4.07, 27.89], [-2.12, 5.17, 27.03], [-0.87, 6.26, 26.04], [-0.87, 6.26, 24.07], [-0.85, 6.28, 22.08], [-3.41, 4.0, 21.12], [-2.18, 5.13, 20.17], [-2.53, 5.23, 18.04], [-2.44, 6.76, 27.89], [-1.17, 0.47, 27.03], [-10.37, 1.56, 26.04], [-10.36, 1.56, 24.07], [-10.35, 1.59, 22.07], [-2.46, 6.7, 21.15], [-1.18, 0.4, 20.24], [-1.17, 0.18, 18.1], [-1.49, 2.06, 27.89], [-0.22, 3.16, 27.03], [-9.42, 4.25, 26.04], [-9.41, 4.25, 24.07], [-9.41, 4.27, 22.06], [-1.49, 2.0, 21.14], [-0.22, 3.13, 20.13], [-0.19, 3.62, 18.05], [-5.29, 6.09, 27.89], [-4.02, 7.19, 27.03], [-2.77, 0.89, 26.04], [-2.76, 0.89, 24.07], [-2.76, 0.91, 22.09], [-5.31, 6.0, 21.11], [-4.05, 7.12, 20.23], [-4.08, 0.03, 18.1], [-4.34, 1.38, 27.89], [-3.07, 2.49, 27.03], [-1.82, 3.57, 26.04], [-1.81, 3.58, 24.07], [-1.8, 3.61, 22.06], [-4.36, 1.31, 21.14], [-3.08, 2.38, 20.21], [-2.7, 2.36, 18.12]], "relaxed_positions_A": [[-1.12, 2.26, 6.67], [-1.92, 6.42, 7.23], [-1.12, 5.12, 6.67], [-1.92, 0.97, 7.22], [-5.67, 3.69, 6.92], [-2.48, 3.7, 8.3], [-0.65, 7.39, 8.01], [-4.15, 0.0, 8.12], [-5.26, 3.7, 8.65], [-3.27, 6.05, 8.61], [-1.61, 1.2, 8.94], [-3.27, 1.34, 8.61], [-1.61, 6.19, 8.94], [-4.22, 4.82, 9.53], [-0.78, 2.43, 9.71], [-4.22, 2.57, 9.53], [-0.78, 4.96, 9.72], [-2.75, 0.0, 9.69], [-5.33, 0.0, 10.74], [-3.39, 3.69, 10.61], [-1.7, 3.69, 10.6], [-2.66, 0.0, 11.38], [-0.86, 2.43, 11.47], [-4.33, 4.97, 11.38], [-0.86, 4.95, 11.47], [-4.33, 2.42, 11.38], [-1.73, 1.24, 12.28], [-3.52, 6.13, 12.29], [-1.74, 6.13, 12.29], [-3.51, 1.27, 12.3], [-5.14, 3.7, 12.34], [-2.58, 3.69, 12.86], [-0.83, 7.38, 13.13], [-4.4, 0.01, 13.13], [-5.0, 3.71, 14.05], [-3.54, 6.22, 14.09], [-1.71, 1.15, 14.1], [-3.54, 1.17, 14.12], [-1.71, 6.2, 14.1], [-4.46, 5.13, 15.03], [-0.79, 2.26, 15.02], [-4.46, 2.31, 15.04], [-0.76, 5.08, 15.03], [-2.62, 7.37, 15.02], [-5.34, 0.03, 15.59], [-3.47, 3.73, 15.19], [-1.77, 3.68, 15.2], [-2.62, 7.27, 16.67], [-1.43, 2.72, 16.58], [-3.83, 4.68, 16.58], [-1.32, 4.55, 16.58], [-3.89, 2.84, 16.58], [-6.34, 2.26, 6.67], [-7.14, 6.42, 7.23], [-6.34, 5.12, 6.67], [-7.14, 0.97, 7.22], [-0.45, 3.69, 6.92], [-7.71, 3.7, 8.3], [-5.87, 7.39, 8.01], [-9.38, 0.0, 8.12], [-0.04, 3.7, 8.65], [-8.5, 6.05, 8.61], [-6.83, 1.2, 8.94], [-8.5, 1.34, 8.61], [-6.83, 6.19, 8.94], [-9.45, 4.82, 9.53], [-6.0, 2.43, 9.71], [-9.44, 2.57, 9.53], [-6.0, 4.96, 9.72], [-7.98, 0.0, 9.69], [-0.11, 0.0, 10.74], [-8.61, 3.69, 10.61], [-6.92, 3.69, 10.6], [-7.89, 0.0, 11.38], [-6.08, 2.43, 11.47], [-9.56, 4.97, 11.38], [-6.08, 4.95, 11.47], [-9.56, 2.42, 11.38], [-6.97, 1.25, 12.26], [-8.74, 6.14, 12.26], [-6.97, 6.15, 12.26], [-8.74, 1.25, 12.26], [-0.01, 3.69, 12.35], [-7.83, 3.7, 13.1], [-6.08, 0.01, 13.16], [-9.6, 7.38, 13.17], [-0.17, 3.67, 14.05], [-8.71, 6.12, 14.06], [-6.98, 1.28, 14.06], [-8.72, 1.26, 14.06], [-6.97, 6.14, 14.05], [-9.51, 4.86, 14.84], [-6.17, 2.55, 14.83], [-9.52, 2.49, 14.86], [-6.17, 4.89, 14.83], [-7.84, 7.4, 15.03], [-10.34, 7.38, 15.6], [-8.7, 3.69, 15.94], [-6.98, 3.72, 15.94], [-7.81, 0.05, 16.84], [-5.72, 2.47, 16.49], [-9.96, 4.95, 16.48], [-5.79, 5.06, 16.49], [-9.86, 2.35, 16.52], [-6.24, 3.38, 27.94], [-4.97, 4.48, 27.08], [-3.72, 5.57, 26.09], [-3.71, 5.57, 24.12], [-3.73, 5.57, 22.12], [-6.27, 3.29, 21.16], [-5.02, 4.35, 20.18], [-5.02, 3.83, 18.1], [-8.14, 5.39, 27.94], [-6.87, 6.49, 27.08], [-5.62, 0.19, 26.09], [-5.61, 0.2, 24.12], [-5.62, 0.18, 22.13], [-8.14, 5.32, 21.16], [-6.9, 6.4, 20.18], [-6.59, 6.15, 18.02], [-7.19, 0.69, 27.94], [-5.92, 1.79, 27.08], [-4.67, 2.88, 26.09], [-4.66, 2.88, 24.12], [-4.67, 2.89, 22.12], [-7.21, 0.61, 21.16], [-5.97, 1.68, 20.21], [-6.31, 1.39, 18.06], [-0.54, 4.72, 27.94], [-9.72, 5.82, 27.08], [-8.47, 6.91, 26.09], [-8.46, 6.91, 24.12], [-8.45, 6.91, 22.12], [-0.54, 4.68, 21.16], [-9.7, 5.79, 20.22], [-9.45, 6.0, 18.08], [-10.04, 0.02, 27.94], [-8.77, 1.12, 27.08], [-7.52, 2.21, 26.09], [-7.51, 2.21, 24.12], [-7.52, 2.21, 22.12], [-10.04, 7.35, 21.19], [-8.8, 1.05, 20.19], [-9.11, 1.24, 18.04], [-9.09, 2.7, 27.94], [-7.82, 3.81, 27.08], [-6.57, 4.89, 26.09], [-6.56, 4.9, 24.12], [-6.56, 4.89, 22.11], [-9.09, 2.65, 21.15], [-7.84, 3.73, 20.16], [-7.85, 3.71, 17.99], [-3.39, 4.05, 27.94], [-2.12, 5.15, 27.08], [-0.87, 6.24, 26.09], [-0.86, 6.24, 24.12], [-0.86, 6.25, 22.13], [-3.41, 3.98, 21.17], [-2.17, 5.11, 20.22], [-2.53, 5.18, 18.09], [-2.44, 6.73, 27.94], [-1.17, 0.45, 27.08], [-10.37, 1.54, 26.09], [-10.36, 1.54, 24.12], [-10.35, 1.57, 22.13], [-2.46, 6.68, 21.2], [-1.17, 0.38, 20.27], [-1.22, 0.14, 18.11], [-1.49, 2.03, 27.94], [-0.22, 3.13, 27.08], [-9.42, 4.22, 26.09], [-9.41, 4.23, 24.12], [-9.41, 4.24, 22.12], [-1.49, 1.98, 21.19], [-0.22, 3.1, 20.19], [-0.23, 3.56, 18.11], [-5.29, 6.06, 27.94], [-4.02, 7.16, 27.08], [-2.77, 0.86, 26.09], [-2.76, 0.87, 24.12], [-2.76, 0.89, 22.14], [-5.31, 5.98, 21.16], [-4.06, 7.1, 20.26], [-4.05, -0.03, 18.11], [-4.34, 1.36, 27.94], [-3.07, 2.46, 27.08], [-1.82, 3.55, 26.09], [-1.81, 3.55, 24.12], [-1.81, 3.58, 22.12], [-4.36, 1.28, 21.19], [-3.08, 2.36, 20.24], [-2.71, 2.32, 18.14]], "largest_force_eV_per_A": 0.058}, "notes_on_the_results": {"warnings": ["Alone, the slab of ZrB₁₂ has rearranged, moving an atom of B by 1.6 Å. Its bare levels are that slab's, and the work is measured against it."]}, "run_times": ["structure search with the learned potential PET-MAD and D3 (192 atoms): 489 s on 16 vCPUs (Intel Xeon).", "r²SCAN+rVV10 relaxation of a slab in our DFT code, 7 runs (88 to 192 atoms): 89 to 820 s each on 16 vCPUs (AMD EPYC).", "r²SCAN+rVV10 single point of a slab in our DFT code, 7 runs (88 to 192 atoms): 38 to 346 s each on 16 vCPUs (AMD EPYC, Intel Xeon)."]}